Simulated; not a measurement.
{"formula": "RaAl2O(BO3)2", "space_group": "R32", "property": "relaxed structure and formation energy", "method": {"name": "r²SCAN", "program": "dft", "known_error": "On oxides and halides in our tests, it missed measured formation enthalpies by 0.07 eV per atom and volumes by 1% on average."}, "notes": ["A learned potential took the relaxation's first steps, and DFT finished it. No distortion of lower symmetry was looked for, except any that an order of spins or orbitals brings, so the crystal may be unstable against one.", "The values with spin–orbit coupling rest on a further run, with no atom moved. All the others leave it out.", "The hull is built from a list of measured and predicted phases of these elements, in the same method. Most of those were relaxed by a learned potential and then loosely by DFT, which in a few left the potential's cell as it was.", "A label such as O1 counts that element's sites, in the structure's order.", "The formation energy is relative to bcc Ra, fcc Al, α-rhombohedral B and O₂ molecules.", "Our list of phases has no other structure of this formula, so none was compared.", "Nearly all the compounds of Ra from which the hull is built are copies of like elements' compounds, so a missing competing phase is likelier than usual.", "Radium has no stable isotope, so this crystal is radioactive.", "The gap in r²SCAN is typically 20 to 30% too narrow, by our tests."], "structure": {"cell": {"a": 5.085, "c": 24.613}, "sites": [["Ra", "3a", 0, 0, 0], ["Al", "6c", 0, 0, 0.4317], ["B", "6c", 0, 0, 0.2628], ["O", "3b", 0, 0, 0.5], ["O", "18f", 0.0256, 0.5481, 0.9326]], "relaxed_in": "r²SCAN", "before_relaxation": {"source": "a guess, made by putting other elements into another crystal's structure, with its cell estimated from like compounds, by learned potentials and a fit to DFT's volumes", "space_group": "R32", "cell": {"a": 5.055, "c": 25.019}, "sites": [["Ra", "3a", 0, 0, 0], ["Al", "6c", 0, 0, 0.433], ["B", "6c", 0, 0, 0.2618], ["O", "3b", 0, 0, 0.5], ["O", "18f", 0.027, 0.571, 0.9309]]}}, "values": {"formation_energy_eV_per_atom": -3.036, "energy_above_hull_meV_per_atom": 16, "cohesive_energy_eV_per_atom": 6.45, "band_gap_eV": 4.92, "gap_is_direct": true, "least_direct_gap_eV": 4.92, "density_g_per_cm3": 3.74, "volume_Å3_per_atom": 15.31, "magnetic_order": "none", "formation_energy_with_spin_orbit_eV_per_atom": -3.035, "band_gap_with_spin_orbit_eV": 4.92, "least_direct_gap_with_spin_orbit_eV": 4.92, "dimensions_of_bonding": 3, "is_polar": false, "nearest_neighbours_Å": {"B–O": 1.37, "Al–O": 1.68, "Ra–O": 2.89}, "neighbours": {"Ra": "12 O (6 at 2.89 and 6 at 3.19 Å)", "Al": "4 O (1 at 1.68 and 3 at 1.76 Å) [AlO₄ tetrahedron, angles 103 to 116°]", "B": "3 O at 1.37 Å", "O1": "2 Al at 1.68 Å (180° apart)", "O2": "1 B at 1.37 Å, 1 Al at 1.76 Å (B–O–Al 148°) and 2 Ra at 2.89 and 3.19 Å"}, "shortest_distances_of_other_pairs_Å": {"Al–Al": 3.36, "Ra–B": 3.41, "Ra–Al": 3.81}, "lowest_mixture_of_other_formulas": [{"formula": "Ra6Al4(B6O13)(B6O14)(BO3)2", "space_group": "P-1", "share_of_atoms": 0.679, "formation_energy_eV_per_atom": -2.93, "structure_is_by_analogy": true}, {"formula": "Ra7Al64O103", "space_group": "P-62m", "share_of_atoms": 0.296, "formation_energy_eV_per_atom": -3.313, "structure_is_by_analogy": true}, {"formula": "Al2O3", "space_group": "R-3c", "share_of_atoms": 0.025, "formation_energy_eV_per_atom": -3.308, "structure_is_from": "the Materials Project"}], "energy_above_that_mixture_meV_per_atom": 16}, "notes_on_the_results": {"notes": ["Through its 12 O, Ra shares edges with 6 Ra, 6 Al and 6 B. Through its 4 O, Al shares edges with 3 Ra, and corners with 1 Al (Al–O–Al 180°) and 3 B. Through its 3 O, B shares edges with 3 Ra, and corners with 3 Al.", "The relaxed crystal is itself among the listed phases, one built by analogy with a form of BaAl₂B₂O₇.", "No moments survive from a start with parallel spins.", "The band gap is direct, at Γ."]}, "run_times": {"relaxation_and_ground_state": ["The learned potential PET-MAD, first guess at the structure, which DFT may not use (12 atoms): 19 s on 4 vCPUs (AMD EPYC).", "r²SCAN single point, 3 runs (12 atoms): from 9 s (32 k-points) to 32 s (242 k-points) on 4 vCPUs (Intel Xeon), summing to 60 s.", "r²SCAN relaxation (12 atoms, 50 k-points, 10 steps): 55 s on 4 vCPUs (Intel Xeon).", "r²SCAN single point with band energies, 2 runs (12 atoms, 49 k-points): 10 s (bands at 3 k-points) and 14 s (bands at 35 k-points) on 4 vCPUs (Intel Xeon).", "r²SCAN+SOC single point with band energies (12 atoms, 32 k-points, bands at 7 k-points): 56 s on 4 vCPUs (Intel Xeon).", "Together these used 14 vCPU-minutes."]}}